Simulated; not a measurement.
{"formula": "Li4FeRuO6", "space_group": "C2", "property": "band gap and magnetic moments under pressure", "method": {"name": "r²SCAN+U (U = 2.5 eV on Fe), from cells of slightly less and more volume with the shape and atoms relaxed, at 0 K", "program": "dft", "known_error": "In our tests of r²SCAN on nine mostly stiff crystals without moments, the gap's dE/d ln V was on average 1.0 eV from the measured one and its dE/dP 7 meV per GPa, though a soft crystal's error per GPa can be many times that, and those tests say nothing of a magnet's slopes."}, "notes": ["The remaining notes are on the crystal's structure and ground state.", "r²SCAN+U can choose the wrong magnetic order, or give one to a crystal that really has none."], "caution": "The crystal's structure or ground state is in some doubt; see the notes after the results.", "values": {"gap_slope_with_pressure_meV_per_GPa": -13.0, "gap_slope_with_log_volume_eV": 1.39, "least_direct_gap_slope_with_log_volume_eV": 1.4, "log_moment_slope_with_log_volume": 0.14, "hydrostatic_bulk_modulus_GPa": 107}, "structure": {"cell": {"a": 5.096, "b": 8.797, "c": 5.078, "beta": 109.84}, "sites": [["Li", "2a", 0, 0, 0], ["Li", "2a", 0, 0.3205, 0], ["Li", "2a", 0, 0.6563, 0], ["Li", "2b", 0, 0.1594, 0.5], ["Fe", "2b", 0, 0.8263, 0.5], ["Ru", "2b", 0, 0.4923, 0.5], ["O", "4c", 0.2267, 0.6558, 0.7347], ["O", "4c", 0.2406, 0.4863, 0.2707], ["O", "4c", 0.2468, 0.3377, 0.7319]], "relaxed_in": "r²SCAN+U (U = 2.5 eV on Fe)", "starting_structure": "a calculated one from the Open Quantum Materials Database"}, "ground_state": {"method": "r²SCAN+U", "program": "dft", "energy_above_hull_meV_per_atom": 1, "band_gap_eV": 1.38, "magnetic_order": "antiferromagnetic"}, "notes_on_the_results": {"notes": ["With 2% less and more volume (steps of 0.02 in ln V), and the shape and atoms relaxed, in the same magnetic order, the pressure changes by +2.23 and −2.04 GPa, which is a bulk modulus of 107 GPa. Each 1% of volume changes a by 0.30%, b by 0.29% and c by 0.41%, and the angles too.", "The r²SCAN+U gap changes by −28 meV when squeezed and by +28 meV when stretched, so dE/d ln V is 1.39 eV and dE/dP is −13.0 meV per GPa.", "The gap stays direct, so the least direct gap has nearly the same slope.", "The integral of the spin density's size, which is 0.58 μB per atom, changes by −0.30% when squeezed and by +0.28% when stretched, so d ln m/d ln V is 0.14.", "The remaining notes are on the crystal's structure and ground state.", "The crystal has moments on Ru, which has no U, and in our tests on such compounds the gap in r²SCAN+U was typically a third of HSE06's.", "The ground state leaves out spin–orbit coupling, which is strong on Ru, and can change or remove the moments, and with them the order and any gap."]}, "run_times": {"this_property": ["r²SCAN+U relaxation in a fixed cell, 7 runs (24 atoms, 192 k-points, spin-polarised): from 22 s (3 steps) to 63 s (5 steps) on 16 vCPUs, summing to 4.3 min.", "r²SCAN+U single point with band energies, 3 runs (24 atoms, 192 k-points, bands at 57 k-points, spin-polarised): 19 to 44 s each on 16 vCPUs, summing to 90 s.", "Together these used 92 vCPU-minutes."]}}